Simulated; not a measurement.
{"formula": "CaLaFeVO6", "space_group": "Pc", "property": "vacancy", "of": {"defect": "La vacancy", "charge": 0}, "method": {"name": "r²SCAN+U (U = 2.5 eV on Fe and 1 eV on V) supercell, relaxed in a fixed cell", "program": "dft", "known_error": ""}, "notes": ["It is in an antiferromagnetic supercell of 80 atoms that repeats every 10.9 Å.", "In the compound the chemical potential of La is at most its element's, and wherever it is lower, the vacancy costs less by as much.", "Only the neutral defect was calculated, though in a crystal with a gap a charged one may cost less.", "The remaining notes are on the crystal's structure and ground state.", "In our tests on oxides, the gap in r²SCAN with a U missed measured ones by 0.5 eV on average, and was about as often too wide as too narrow.", "r²SCAN+U can choose the wrong magnetic order, or give one to a crystal that really has none."], "caution": "Some of these results are doubtful; see the notes after them.", "values": {"formation_energy_with_its_atom_put_in_its_element_eV": 8.1, "element_as": "double hcp La (space group P6_3/mmc)", "change_of_net_moment_muB": 1.0}, "structure": {"cell": {"a": 5.472, "b": 5.54, "c": 9.368, "beta": 125.65}, "sites": [["Ca", "2a", 0, 0.2072, 0], ["La", "2a", 0.4787, 0.2789, 0.4996], ["Fe", "2a", 0.2374, 0.251, 0.7507], ["V", "2a", 0.7361, 0.2498, 0.2486], ["O", "2a", 0.0558, 0.033, 0.2877], ["O", "2a", 0.4122, 0.4581, 0.2092], ["O", "2a", 0.486, 0.0302, 0.7132], ["O", "2a", 0.5791, 0.2627, 0.0114], ["O", "2a", 0.9118, 0.2327, 0.4902], ["O", "2a", 0.9905, 0.4652, 0.793]], "relaxed_in": "r²SCAN+U (U = 2.5 eV on Fe and 1 eV on V)", "starting_structure": "a calculated one from the Materials Project"}, "ground_state": {"method": "r²SCAN+U", "program": "dft", "energy_above_hull_meV_per_atom": 21, "magnetic_order": "antiferromagnetic"}, "notes_on_the_results": {"notes": ["Those differ slightly, which adds to the error of any difference between the runs, and can by itself fail a check.", "Relaxing moves the nearest atoms: 8 O by 0.08 Å outwards on average.", "The crystal's gap in r²SCAN+U is 0.97 eV, and the vacancy leaves no level deep in it, and no free electrons or holes. Its empty levels lie down to about 0.2 eV under the conduction band.", "If La's charge in the crystal is +3, as was assumed, its vacancy leaves three holes. A U can hold them on single atoms, so relaxations were started with them on chosen atoms, and with none chosen. In the lowest, they go mainly to 1 V at 3.2 Å, 1 V at 3.3 Å and 1 V at 3.5 Å from the empty site. The moment within those atoms' spheres is 0.0 μB, against 0.7 in the crystal. Every start ended in that state. No start put a lone hole on a single anion. Other placements may be lower.", "A learned potential (PET-OMat) gave DFT its first guess, and found no other low minimum by pushing the atoms around this vacancy. Four further starting structures for DFT had a new bond between two of the vacancy's anions, or one anion moved into the empty site. Those gave no clearly lower form. Also relaxed: the same site from a starting structure with bonded anions, 0.07 eV higher (its largest move is V's 0.23 Å).", "The remaining notes are on the crystal's structure and ground state.", "The lowest calculated mixture of competing phases rests on the fitted energy of Fe, with which that metal's compounds are usually off by 0.1 eV for each of its atoms, and seldom by over 0.3. Alloys and other metal-rich compounds of Fe are left out in r²SCAN+U, and one of them might lower the mixture."]}, "run_times": {"this_property": ["The learned potential PET-OMat, relaxations of a supercell with a vacancy (79 atoms, 1 defect position): 71 s on 16 vCPUs (Intel Xeon).", "r²SCAN+U single point, 7 runs (spin-polarised): from 19 s (20 atoms, 64 k-points) to 7.2 min (79 atoms, 16 k-points) on 16 vCPUs, summing to 27 min.", "r²SCAN+U relaxation in a fixed cell, 17 runs (16 k-points, spin-polarised): from 5.0 min (80 atoms, 6 steps) to 28 min (79 atoms, 30 steps) on 16 vCPUs (AMD EPYC), summing to 3.8 h.", "r²SCAN+U single point, with its SCF unconverged, 2 runs (79 atoms, 16 k-points, spin-polarised): 14 to 20 min each on 16 vCPUs.", "r²SCAN+U single point, 2 runs (79 atoms, 16 k-points, spin-polarised): 21 to 30 min each on 32 vCPUs (AMD EPYC).", "Together these used 105 vCPU-hours.", "Its runs, timed or not, include those on the perfect crystal, but not any shared ones behind its element's energy."]}}